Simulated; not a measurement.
{"formula": "Zr3Co2In2", "space_group": "Cmmm", "property": "orbital make-up of the electronic states", "method": {"name": "r²SCAN, with Löwdin's projections of the states", "program": "our DFT code", "known_error": "In our tests on 61 crystals, our DFT code and VASP agreed within 0.05 eV on a centre and 1 point on a share nine times in ten, but another choice of orbitals often changes a share by 10 to 60% of itself, and typically moves a centre by 0.1 eV, or by 0.3 for an early metal's d and 0.7 for a metal's p."}, "notes": ["Our DFT code projects the states on free atoms' orbitals, made orthogonal by Löwdin's method, and our own script averages over energy, so counts and shares are approximate.", "A shell's centre is the mean energy of the middle 80% of its filled states, over all its element's atoms, and its marks are the means around their 10% and 90% points. Its count includes its share of the bonds, so a formally empty shell has one too.", "Energies are from the Fermi level, and states are counted down to −12 eV, or −17 for Zr 4d, In 5s and In 5p. A shell may have gaps between its marks, so its centre is a mean and needn't be a level. Weight in a distant band can pull a mark far out, and the centre too.", "Densities of states are of both spins, and are converged to about 5%, except beside narrow peaks and in dips. Those at the Fermi level are averaged over about 0.1 eV, so beside a steep edge they take in its tail.", "The rest of the states lies in shells that aren't named, such as most elements' outer s, or in no orbital, as between the atoms. Most metals' empty p shells aren't projected on, so their neighbours' counts and shares take in part of that weight.", "These states are calculated without spin–orbit coupling, which would split In 5p.", "The remaining notes are on the crystal's structure and ground state.", "r²SCAN puts the magnetic metals Cr, Fe and Co too low in energy beside many of their compounds, so one that has been made can seem unstable, most of all where that element is among its competing phases.", "r²SCAN can give a metal moments that are too large, or that the real one lacks, and can choose the wrong order."], "structure": {"cell": {"a": 3.449, "b": 21.664, "c": 3.561}, "sites": [["Zr", "2a", 0, 0, 0], ["Zr", "4i", 0, 0.176, 0], ["Co", "4j", 0, 0.285, 0.5], ["In", "4j", 0, 0.4133, 0.5]], "relaxed_in": "r²SCAN", "starting_structure": "a calculated one from the Alexandria database"}, "values": {"filled_shells": {"Zr 4d": {"electrons_per_atom": 3.1, "centre_eV": -2.21, "lower_mark_eV": -4.9, "upper_mark_eV": -0.5}, "Co 3d": {"electrons_per_atom": 7.8, "centre_eV": -2.48, "lower_mark_eV": -3.9, "upper_mark_eV": -1.0}, "In 5s": {"electrons_per_atom": 1.1, "centre_eV": -6.22, "lower_mark_eV": -8.0, "upper_mark_eV": -3.3}, "In 5p": {"electrons_per_atom": 2.3, "centre_eV": -2.73, "lower_mark_eV": -6.0, "upper_mark_eV": -0.9}}, "states_at_the_fermi_level_per_eV_per_atom": 0.42, "mean_states_per_eV_per_atom_in_ranges_from_the_fermi_level": {"−1.5 to 0 eV": 0.8, "−0.3 to 0 eV": 0.38, "0 to 0.3 eV": 0.54, "0 to 1.5 eV": 0.9}, "shares_at_the_fermi_level_percent": {"Zr 4d": 52, "Co 3d": 26, "In 5p": 11, "In 5s": 2, "the rest": 9}, "states_at_the_fermi_level_per_eV_per_atom_of_its_element": {"Zr 4d": 0.51, "Co 3d": 0.37, "In 5s": 0.025, "In 5p": 0.17}}, "ground_state": {"method": "r²SCAN", "program": "our DFT code", "energy_above_hull_meV_per_atom": 59, "magnetic_order": "antiferromagnetic"}, "notes_on_the_results": {"notes": ["Within 1.5 eV of the Fermi level the density of states, per eV and atom and averaged over about 0.1 eV, is highest (1.17) at −1.45 eV. Within 1.5 eV of the Fermi level it is lowest (0.38) at −0.10 eV."]}, "run_times": {"this_property": ["Our DFT code, r²SCAN single point with density of states (14 atoms, 500 k-points, 3,249-point k-mesh for the density of states, spin-polarised): 2.4 min on 16 vCPUs (AMD EPYC)."]}}